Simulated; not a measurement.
{"formula": "LaMg5In7", "space_group": "Imm2", "property": "relaxed structure and formation energy", "method": {"name": "r²SCAN", "program": "dft", "known_error": "On alloys and other crystals with few anions or none in our tests, it missed measured formation enthalpies by 0.05 eV per atom and volumes by 1.5% on average. Its competing phases and elements may have used any of our builds. Put on one zero, their energies agreed within 0.13 meV per atom in nine of ten, but about one magnetic run in fifty ended in another state."}, "notes": ["A learned potential took the relaxation's first steps, and DFT finished it. No distortion of lower symmetry was looked for, except any that an order of spins or orbitals brings, so the crystal may be unstable against one.", "The hull is built from a list of measured and predicted phases of these elements, in the same method. Most of those were relaxed by a learned potential and then loosely by DFT, which in a few left the potential's cell as it was.", "The states at the Fermi level are averaged over about 0.1 eV.", "A label such as Mg1 counts that element's sites, in the structure's order.", "The formation energy is relative to double hcp La, hcp Mg and tetragonal In.", "Our list of phases has no other structure of this formula, so none was compared."], "values": {"formation_energy_eV_per_atom": -0.239, "energy_above_hull_meV_per_atom": 38, "cohesive_energy_eV_per_atom": 2.49, "band_gap_eV": 0.0, "states_at_fermi_level_per_eV_per_atom": 0.38, "unenhanced_sommerfeld_coefficient_mJ_per_K2_per_mol_of_atoms": 0.88, "density_g_per_cm3": 5.56, "volume_Å3_per_atom": 24.44, "magnetic_order": "none", "dimensions_of_bonding": 3, "is_polar": true, "nearest_neighbours_Å": {"Mg–In": 2.96, "In–In": 2.98, "La–In": 3.43}, "neighbours": {"La": "10 In at 3.43 to 3.87 Å and 10 Mg (4 at 3.87 and 6 at 3.91 Å)", "Mg1": "6 In (2 at 3.00, 2 at 3.04 and 2 at 3.31 Å), 4 Mg at 3.04 Å and 2 La at 3.91 Å [distorted icosahedron]", "Mg2": "7 In at 2.96 to 3.17 Å, 3 Mg (1 at 3.04, 1 at 3.10 and 1 at 3.15 Å) and 2 La at 3.87 and 3.91 Å [icosahedron]", "In1": "5 In (1 at 2.98, 2 at 3.35 and 2 at 3.50 Å), 4 Mg at 3.16 Å and 1 La at 3.46 Å", "In2": "3 In (1 at 2.98 and 2 at 3.56 Å), 6 Mg (4 at 3.17 and 2 at 3.31 Å) and 1 La at 3.43 Å", "In3": "4 Mg at 2.99 Å, 6 In (2 at 3.04, 2 at 3.14 and 2 at 3.35 Å) and 2 La at 3.87 Å [distorted icosahedron]", "In4": "5 Mg (2 at 2.96, 1 at 3.00 and 2 at 3.01 Å), 5 In (1 at 3.04, 3 at 3.50 and 1 at 3.56 Å) and 2 La at 3.69 Å", "In5": "5 Mg (1 at 3.04, 2 at 3.05 and 2 at 3.09 Å), 4 In (1 at 3.14, 1 at 3.24 and 2 at 3.50 Å) and 1 La at 3.52 Å"}, "lowest_mixture_of_other_formulas": [{"formula": "MgIn", "space_group": "P4/mmm", "share_of_atoms": 0.462, "formation_energy_eV_per_atom": -0.136, "structure_is_from": "the Materials Project"}, {"formula": "LaIn3", "space_group": "P6_3/mmc", "share_of_atoms": 0.308, "formation_energy_eV_per_atom": -0.598, "structure_is_by_analogy": true}, {"formula": "Mg2In", "space_group": "P-62m", "share_of_atoms": 0.231, "formation_energy_eV_per_atom": -0.13, "structure_is_from": "the Materials Project"}], "energy_above_that_mixture_meV_per_atom": 38}, "structure": {"cell": {"a": 6.256, "b": 10.294, "c": 9.868}, "sites": [["La", "2a", 0, 0, 0], ["Mg", "2b", 0, 0.5, 0.2629], ["Mg", "8e", 0.248, 0.2521, 0.7485], ["In", "2a", 0, 0, 0.3505], ["In", "2a", 0, 0, 0.6524], ["In", "2b", 0, 0.5, 0.7301], ["In", "4d", 0, 0.3108, 0.494], ["In", "4d", 0, 0.3424, 0.0028]], "relaxed_in": "r²SCAN", "before_relaxation": {"source": "a calculated one from the Alexandria database", "space_group": "Imm2", "cell": {"a": 6.304, "b": 10.282, "c": 9.992}, "sites": [["La", "2a", 0, 0, 0], ["Mg", "2b", 0, 0.5, 0.2645], ["Mg", "8e", 0.2484, 0.2521, 0.7474], ["In", "2a", 0, 0, 0.348], ["In", "2a", 0, 0, 0.6538], ["In", "2b", 0, 0.5, 0.7257], ["In", "4d", 0, 0.3075, 0.4924], ["In", "4d", 0, 0.3428, 0.0019]]}}, "notes_on_the_results": {"notes": ["No moments survive from a start with parallel spins."]}, "run_times": {"relaxation_and_ground_state": ["The learned potential PET-MAD, first guess at the structure, which DFT may not use (13 atoms): 13 s on 4 vCPUs (AMD EPYC).", "r²SCAN single point, 3 runs (13 atoms): from 19 s (96 k-points, light settings) to 38 s (96 k-points, spin-polarised, light settings) on 4 vCPUs (AMD EPYC), summing to 83 s.", "r²SCAN single point (13 atoms, 288 k-points): 13 s on 16 vCPUs (AMD EPYC).", "r²SCAN relaxation (13 atoms, 144 k-points, 5 steps): 16 s on 16 vCPUs (AMD EPYC).", "r²SCAN single point with band energies (13 atoms, 160 k-points, bands at 136 k-points): 26 s on 16 vCPUs (AMD EPYC).", "Together these used 21 vCPU-minutes."]}}